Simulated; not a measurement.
{"formula": "Mg5NpN5", "space_group": "C2/m", "property": "band gap", "method": {"name": "HSE06, without phonons or spin–orbit coupling", "program": "dft", "known_error": "We have no test on such magnets, and in our tests on four magnetic dioxides of actinides HSE06 missed the measured gap by 0.3 eV on average."}, "notes": ["Whether the gap is direct is judged in the zone of the magnetic cell, which is twice as large as the crystal's primitive cell and folds its bands.", "Spin–orbit coupling, which is left out, splits a partly filled f shell, and may change this gap markedly.", "The remaining notes are on the crystal's structure and ground state.", "A partly filled 5f shell has several states in r²SCAN, and a calculation can end in one that is up to 0.1 eV per atom above the lowest, with another gap and another ranking of the magnetic orders.", "The ground state's moments on neptunium are the spins alone, without the orbital moments that spin–orbit coupling brings. The real moments on neptunium, and their order, may be quite different, or they may vanish.", "r²SCAN puts the filled 5f levels of neptunium too high and the empty ones too low, so the real gap may be much wider than r²SCAN's.", "r²SCAN can choose the wrong magnetic order, or give one to a crystal that really has none."], "values": {"band_gap_eV": 1.18, "gap_type": "indirect", "least_direct_gap_eV": 1.33, "band_gap_with_spin_orbit_eV": null}, "structure": {"cell": {"a": 10.067, "b": 4.451, "c": 6.254, "beta": 108.74}, "sites": [["Mg", "2a", 0, 0, 0], ["Mg", "4i", 0.312, 0, 0.1649], ["Mg", "4i", 0.3258, 0, 0.656], ["Np", "2c", 0, 0, 0.5], ["N", "2d", 0, 0.5, 0.5], ["N", "4i", 0.1535, 0, 0.3316], ["N", "4i", 0.1645, 0, 0.8252]], "relaxed_in": "r²SCAN", "starting_structure": "a calculated one from the Alexandria database"}, "ground_state": {"method": "r²SCAN", "program": "dft", "energy_above_hull_meV_per_atom": 44, "band_gap_eV": 0.61, "band_gap_with_spin_orbit_eV": 0.41, "magnetic_order": "antiferromagnetic"}, "notes_on_the_results": {"notes": ["HSE06 with spin–orbit coupling isn't set up here for magnets. The change that the coupling makes in r²SCAN would leave a gap of 0.98 eV, but what it does to this partly filled shell there needn't hold in HSE06."]}, "run_times": {"this_property": ["HSE06 single point with band energies (22 atoms, 36 k-points, bands at 9 k-points, spin-polarised): 15 min on 16 vCPUs (Intel Xeon).", "PBEsol+U single point, 2 runs (22 atoms, 12 k-points, spin-polarised): 13 to 96 s each on 4 vCPUs (Intel Xeon).", "PBEsol+U single point (22 atoms, 12 k-points, spin-polarised): 56 s on 16 vCPUs (Intel Xeon).", "PBEsol+U search for the lowest filling of the orbitals (22 atoms, 12 k-points, spin-polarised, light settings): 4.1 min on 4 vCPUs (Intel Xeon).", "HSE06 single point (22 atoms, 36 k-points, spin-polarised): 19 min on 16 vCPUs (Intel Xeon).", "Together these used 9.8 vCPU-hours."]}}